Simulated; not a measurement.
{"formula": "La5Cu5O13", "space_group": "P4/m", "property": "surface energy and work function", "of": {"face": "(1 0 0)", "termination": "half a plane of La, with CuO at 0.67 Å beneath it as cut"}, "method": {"name": "r²SCAN on a slab", "program": "dft", "known_error": "In our r²SCAN tests on four faces of Fe and Ni, work functions were 0.25 to 1.0 eV too low, and Fe's mean surface energy matched measurement; other magnets' are untested."}, "notes": ["The slab was started in the crystal's magnetic order, and no other was tried at the face.", "The surface stress is rough: in our test on one face of a metal, it went from 0.8 to 1.9 N/m with the mesh and the thickness.", "The moments are sizes, for each element's outermost atoms, however deep those lie. Each is within a sphere whose radius is about 0.4 of its atom's shortest bond, so a change in that bond at the face changes the value by that alone.", "The cut leaves half of one plane on each side, and a face that ends in a whole plane can have very different values.", "The cut breaks 24.3 La–O (2.57 to 2.86 Å) and 6.1 Cu–O (1.89 Å) bonds per nm², for the two new faces together.", "The slab is bare and stoichiometric. A learned potential (PET-OMat) chose its cut and starting positions, from which r²SCAN relaxed it, with its middle held. A reconstruction may have been missed, and no other thickness was tried.", "The remaining notes are on the crystal's structure and ground state.", "Without a U, r²SCAN can turn an insulating oxide or halide with moments into a metal.", "r²SCAN can give a metal moments that are too large, or that the real one lacks, and can choose the wrong order."], "structure": {"cell": {"a": 8.507, "c": 3.868}, "sites": [["La", "1a", 0, 0, 0], ["La", "4j", 0.2219, 0.3661, 0], ["Cu", "1d", 0.5, 0.5, 0.5], ["Cu", "4k", 0.0793, 0.6692, 0.5], ["O", "1c", 0.5, 0.5, 0], ["O", "4j", 0.0778, 0.6733, 0], ["O", "4k", 0.1055, 0.2085, 0.5], ["O", "4k", 0.2674, 0.5493, 0.5]], "relaxed_in": "r²SCAN", "starting_structure": "a calculated one from the Materials Project", "slab": {"atoms": 92, "thickness_A": 17.0, "surface_cell": {"a": 7.74, "b": 8.51, "gamma": 90.0}}}, "values": {"surface_energy_J_per_m2": 1.18, "work_function_eV": 3.88, "tensile_surface_stress_averaged_over_directions_N_per_m": 1.8, "outer_atoms_move_out_from_slab_middle_A": {"La": -0.45}, "moment_within_spheres_of_topmost_atoms_μB": {"Cu": 0.36}, "their_moment_within_spheres_in_the_crystal_μB": {"Cu": 0.36}}, "ground_state": {"method": "r²SCAN", "program": "dft", "energy_above_hull_meV_per_atom": 18, "magnetic_order": "antiferromagnetic"}, "notes_on_the_results": {"notes": ["Another cut of this face gives 1.18 J/m², as the mean of its two sides.", "The remaining notes are on the crystal's structure and ground state.", "The crystal's relaxation began in space group P2/m with 23 atoms in the primitive cell, and ended within 0.03 Å of the higher symmetry of space group P4/m."]}, "run_times": {"this_property": ["The learned potential PET-OMat, first guess at the structure, which DFT may not use (46 atoms): 8 s on 4 vCPUs (AMD EPYC).", "The learned potential PET-OMat, screening and relaxations of candidate slabs, 5 runs: from 8 s (at most 96 atoms) to 9.4 min (at most 141 atoms, 3 faces) on 16 vCPUs, summing to 19 min.", "r²SCAN relaxation in a fixed cell (138 atoms, 10 k-points, spin-polarised, cell with vacuum, 7 steps): 13 min on 32 vCPUs (Intel Xeon).", "r²SCAN relaxation in a fixed cell, 4 runs (92 atoms, spin-polarised, cell with vacuum): from 7.3 min (25 k-points, 7 steps) to 11 min (15 k-points, 7 steps) on 16 vCPUs (AMD EPYC), summing to 36 min.", "r²SCAN single point, 7 runs (spin-polarised): from 2.2 min (46 atoms, 385 k-points) to 16 min (92 atoms, 35 k-points, cell with vacuum) on 16 vCPUs (AMD EPYC), summing to 56 min.", "Together these used 37 vCPU-hours.", "These runs were for 4 cuts of its faces together."]}}